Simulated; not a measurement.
{"formula": "Na2Tl3I3Br2", "space_group": "I4/mmm", "property": "relaxed structure and formation energy", "method": {"name": "r²SCAN+rVV10", "program": "our DFT code"}, "notes": ["The values with spin–orbit coupling rest on a further run, with no atom moved. All the others leave it out. In our tests on six compounds, our DFT code and VASP differed by 0.01 eV per atom on average in the coupling's effect on the formation energy.", "The hull is built from a list of measured and predicted phases of these elements, in the same method. Most of those were relaxed by a learned potential and then loosely by DFT, which in a few left the potential's cell as it was.", "Without spin–orbit coupling, which lowers free atoms of Tl, Pb, Bi and Po, the cohesive energy is too high.", "A label such as Tl1 counts that element's sites, in the structure's order.", "The formation energy is relative to bcc Na, hcp Tl, solid I₂ and solid Br₂.", "Our list of phases has no other structure of this formula, so none was compared.", "Without spin–orbit coupling, the gap in r²SCAN+rVV10 of a halide of Tl or Pb is typically about 10% too narrow.", "With spin–orbit coupling a gap in r²SCAN+rVV10 is usually too narrow, so it needn't be nearer the real one than the gap without."], "values": {"formation_energy_eV_per_atom": -1.05, "energy_above_hull_meV_per_atom": 104, "cohesive_energy_eV_per_atom": 2.72, "band_gap_eV": 2.56, "gap_is_direct": true, "least_direct_gap_eV": 2.56, "density_g_per_cm3": 5.07, "volume_Å3_per_atom": 39.31, "magnetic_order": "none", "formation_energy_with_spin_orbit_eV_per_atom": -0.997, "band_gap_with_spin_orbit_eV": 2.2, "least_direct_gap_with_spin_orbit_eV": 2.2, "dimensions_of_bonding": 3, "is_polar": false, "nearest_neighbours_Å": {"Na–Br": 2.77, "Tl–Br": 3.29, "Tl–I": 3.36}, "neighbours": {"Na": "4 Br at 2.77 Å [NaBr₄, with angles of 100 and 129°]", "Tl1": "6 I (4 at 3.54 and 2 at 3.58 Å) [TlI₆ octahedron]", "Tl2": "1 Br at 3.29 Å and 5 I (1 at 3.36 and 4 at 3.55 Å) [TlBrI₅ octahedron, angles 87 to 93°]", "I1": "6 Tl (2 at 3.36 and 4 at 3.54 Å)", "I2": "5 Tl (4 at 3.55 and 1 at 3.58 Å)", "Br": "4 Na at 2.77 Å and 1 Tl at 3.29 Å"}, "shortest_distances_of_other_pairs_Å": {"Na–Na": 3.54}, "lowest_mixture_of_other_formulas": [{"formula": "TlI", "space_group": "Cmcm", "share_of_atoms": 0.6, "formation_energy_eV_per_atom": -0.724, "structure_is_from": "the Materials Project"}, {"formula": "NaBr", "space_group": "Fm-3m", "share_of_atoms": 0.4, "formation_energy_eV_per_atom": -1.8, "structure_is_from": "the Materials Project"}], "energy_above_that_mixture_meV_per_atom": 104}, "structure": {"cell": {"a": 5.011, "c": 31.318}, "sites": [["Na", "4d", 0, 0.5, 0.25], ["Tl", "2a", 0, 0, 0], ["Tl", "4e", 0, 0, 0.3927], ["I", "2b", 0, 0, 0.5], ["I", "4e", 0, 0, 0.1142], ["Br", "4e", 0, 0, 0.2877]], "relaxed_in": "r²SCAN+rVV10", "before_relaxation": {"source": "a calculated one from the Alexandria database", "space_group": "I4/mmm", "cell": {"a": 5.108, "c": 32.398}, "sites": [["Na", "4d", 0, 0.5, 0.25], ["Tl", "2a", 0, 0, 0], ["Tl", "4e", 0, 0, 0.3942], ["I", "2b", 0, 0, 0.5], ["I", "4e", 0, 0, 0.1103], ["Br", "4e", 0, 0, 0.287]]}}, "notes_on_the_results": {"notes": ["DFT reaches this structure both by itself and after a learned potential has taken the relaxation's first steps. No distortion of lower symmetry was looked for, except any that an order of spins or orbitals brings, so the crystal may be unstable against one.", "Through its 4 Br, Na shares edges with 4 Na, and corners with 4 Na (Na–Br–Na 129°) and 4 Tl. Through its 6 I, Tl1 shares edges with 12 Tl, and corners with 4 Tl (Tl–I–Tl 180°). Through its 5 I and 1 Br, Tl2 shares edges with 8 Tl, and corners with 4 Na and 5 Tl (Tl–I–Tl 173 to 180°).", "No moments survive from a start with parallel spins.", "The band gap is direct, at the zone-boundary point k = (0.5, 0, 0.5). Here k is in the reciprocal axes of the conventional cell."], "on_the_method": {"known_error": "On compounds with a large volume per atom in our tests, it missed measured formation enthalpies by 0.06 eV per atom and volumes by 1.7% on average. Its competing phases and elements may have used any of our builds. Put on one zero, their energies agreed within 0.13 meV per atom in nine of ten, but about one magnetic run in fifty ended in another state."}}, "run_times": {"relaxation_and_ground_state": ["The learned potential PET-MAD, first guess at the structure, which DFT may not use (10 atoms): 11 s on 4 vCPUs (AMD EPYC).", "Our DFT code, r²SCAN+rVV10 single point, 3 runs (10 atoms, 25 k-points): from 8 s to 23 s (spin-polarised) on 4 vCPUs (Intel Xeon), summing to 43 s.", "Our DFT code, r²SCAN+rVV10 relaxation, 2 runs (10 atoms, 25 k-points, 7 steps): 19 to 29 s each on 4 vCPUs (Intel Xeon).", "Our DFT code, r²SCAN+rVV10 relaxation (10 atoms, 128 k-points, 2 steps): 12 s on 16 vCPUs (Intel Xeon).", "Our DFT code, r²SCAN+rVV10 single point with band energies, 2 runs (10 atoms, 25 k-points): 13 s (bands at 14 k-points) and 15 s (bands at 29 k-points) on 4 vCPUs (Intel Xeon).", "Our DFT code, r²SCAN+rVV10+SOC single point with band energies, 2 runs (10 atoms, 25 k-points): 11 s (with a search for the band edges over many further k-points) and 14 s (bands at 9 k-points) on 16 vCPUs (Intel Xeon).", "Together these used 19 vCPU-minutes."]}}